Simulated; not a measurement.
{"series": "the O 1s line of O that is bonded to two Ga and one Si at an interface, from that of the amorphous SiO₂ there, by the stack", "what_changes": "the stack, and the atom's own place and strain", "about": "These values are gathered from the members' own records, and the series may have further members that aren't given here. A pair of members is compared in the methods that have both. The methods disagree on it if two put it in opposite orders, each by more than any stated margin, and it's otherwise too close to tell if one is within that margin. Signs are counted likewise. A percentage is null where the mean size is within the margin. Agreement between methods doesn't show that they're right.", "quantities": [{"quantity": "its shift, in eV", "methods_and_checks": [{"for": ["O151 in a stack of SiO₂ on the polar faces of Al₀.₂₅Ga₀.₇₅N, 0.7 Å into the amorphous SiO₂ from interface 1"], "about": "XPS binding energies by ΔSCF in VASP 6.6.1, with plane waves to 420 eV and PAW potentials, in the screened hybrid HSE06, the meta-GGA r²SCAN and the GGA PBEsol, each self-consistent. A binding energy is the total energy with one core electron taken from one atom, less the ground state's, with the atoms held. The valence electrons relax about the hole. The hole is spherical and has no spin, and the other core electrons are frozen, so there are no multiplets, spin–orbit splittings, satellites or widths. The structures were relaxed beforehand in our DFT code's HSE06. The runs have the one k-point (¼, ¼, ¼). The electron leaves the cell, and the hole's periodic images are removed by this study's own solution of Komsa and Pasquarello's model, with the layers' calculated optical permittivities. That leaves a lone hole at its nearest interface, with the thick layer on each side going on for ever, and with any layer of under 8.5 Å between them as it is. No layer has free carriers. Each binding energy is calculated as a difference from the same line in a gas, and put on an absolute scale by the measured O 1s at 539.9 eV in H₂O (as given in Huang, J. Chem. Theory Comput., 20, 7990, 2024). A shift uses no measured value. The valence edge of Al₀.₂₅Ga₀.₇₅N is its bulk's, at the layer's middle in the clean stack, in each functional's own bands, and a crystal's includes spin–orbit coupling. Its distance from this cell's last filled level is our DFT code's, with r²SCAN's for PBEsol. A measurement from the Fermi level is higher by that level's height over the edge. Against measurements, this study's HSE06 values (r²SCAN's at metals) were off on average by 0.32 eV (28.4%) in 55 shifts of atoms at interfaces or defects (with the right sign in 50 of the 51 of 0.3 eV or more), 0.33 eV (12.1%) in 16 shifts between layers (with the right sign in 16 of the 16 of 0.3 eV or more) and 0.42 eV (42% of a typical shift of 1 eV) in 38 lines counted from another element's or from a metal's Fermi level. Our marks are 25% with nine right signs in ten for each of the first two groups, and 0.5 eV for the third. By those, the first misses. Without GeO₂'s values, whose miss led us to change Ge's PAW file, the first group was 0.29 eV (26.6%) off, and the first misses. 49 more measured values have no calculated one. A measured peak's assignment to a bonding is itself often inferred, and some were measured on another shell, as Ga's and Ge's 3d. Of the shifts in the first two groups, O's 12 were 0.50 eV (32.1%) off. As a test of the frozen core, HSE06's shifts between gas molecules were set against all-electron ΔSCF in PySCF: O 1s was, on average over 15 shifts, 0.02 eV (1%) off. Each value is one atom's, in one small model, and atoms of one bonding differ by a few tenths of an eV in a glass. The core is frozen but for the hole."}, {"for": ["O152 in a stack of SiO₂ on the polar faces of GaN, 0.6 Å into the amorphous SiO₂ from interface 1"], "about": "XPS binding energies by ΔSCF in VASP 6.6.1, with plane waves to 420 eV and PAW potentials, in the screened hybrid HSE06, the meta-GGA r²SCAN and the GGA PBEsol, each self-consistent. A binding energy is the total energy with one core electron taken from one atom, less the ground state's, with the atoms held. The valence electrons relax about the hole. The hole is spherical and has no spin, and the other core electrons are frozen, so there are no multiplets, spin–orbit splittings, satellites or widths. The structures were relaxed beforehand in our DFT code's HSE06. The runs have the one k-point (¼, ¼, ¼). The electron leaves the cell, and the hole's periodic images are removed by this study's own solution of Komsa and Pasquarello's model, with the layers' calculated optical permittivities. That leaves a lone hole at its nearest interface, with the thick layer on each side going on for ever, and with any layer of under 8.5 Å between them as it is. No layer has free carriers. Each binding energy is calculated as a difference from the same line in a gas, and put on an absolute scale by the measured O 1s at 539.9 eV in H₂O (as given in Huang, J. Chem. Theory Comput., 20, 7990, 2024). A shift uses no measured value. The valence edge of GaN is its bulk's, at the layer's middle in the clean stack, in each functional's own bands, and a crystal's includes spin–orbit coupling. Its distance from this cell's last filled level is our DFT code's, with r²SCAN's for PBEsol. A measurement from the Fermi level is higher by that level's height over the edge. Against measurements, this study's HSE06 values (r²SCAN's at metals) were off on average by 0.32 eV (28.4%) in 55 shifts of atoms at interfaces or defects (with the right sign in 50 of the 51 of 0.3 eV or more), 0.33 eV (12.1%) in 16 shifts between layers (with the right sign in 16 of the 16 of 0.3 eV or more) and 0.42 eV (42% of a typical shift of 1 eV) in 38 lines counted from another element's or from a metal's Fermi level. Our marks are 25% with nine right signs in ten for each of the first two groups, and 0.5 eV for the third. By those, the first misses. Without GeO₂'s values, whose miss led us to change Ge's PAW file, the first group was 0.29 eV (26.6%) off, and the first misses. 49 more measured values have no calculated one. A measured peak's assignment to a bonding is itself often inferred, and some were measured on another shell, as Ga's and Ge's 3d. Of the shifts in the first two groups, O's 12 were 0.50 eV (32.1%) off. As a test of the frozen core, HSE06's shifts between gas molecules were set against all-electron ΔSCF in PySCF: O 1s was, on average over 15 shifts, 0.02 eV (1%) off. Each value is one atom's, in one small model, and atoms of one bonding differ by a few tenths of an eV in a glass. The core is frozen but for the hole."}], "members": [{"member": "O151 in a stack of SiO₂ on the polar faces of Al₀.₂₅Ga₀.₇₅N, 0.7 Å into the amorphous SiO₂ from interface 1", "HSE06": -0.83, "r²SCAN": -0.87, "PBEsol": -0.82}, {"member": "O152 in a stack of SiO₂ on the polar faces of GaN, 0.6 Å into the amorphous SiO₂ from interface 1", "HSE06": -0.69, "r²SCAN": -0.75, "PBEsol": -0.71}], "agreement": {"margin": 0.1, "all methods": {"on_each_member's_sign": {"agree": 2, "disagree": 0}, "on_each_pair's_order": {"agree": 1, "disagree": 0}}, "r²SCAN against HSE06": {"on_each_member's_sign": {"agree": 2, "disagree": 0}, "on_each_pair's_order": {"agree": 1, "disagree": 0}, "mean_difference": -0.05, "mean_absolute_difference_as_percent_of_the_mean_size": 6.6, "mean_absolute_difference_in_changes_between_members_as_percent_of_their_mean_size": 14.3}, "PBEsol against HSE06": {"on_each_member's_sign": {"agree": 2, "disagree": 0}, "on_each_pair's_order": {"agree": 1, "disagree": 0}, "mean_difference": -0.005, "mean_absolute_difference_as_percent_of_the_mean_size": 2.0, "mean_absolute_difference_in_changes_between_members_as_percent_of_their_mean_size": 21.4}}}]}